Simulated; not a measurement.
{"formula": "Mo5Cr4", "space_group": "I4/mmm", "property": "magnetic ground state among collinear orders", "method": {"name": "r²SCAN", "program": "dft", "known_error": "On metals of V to Ni other than oxides and halides in our tests, it told rightly whether a magnet has a net moment or is an antiferromagnet in 82 of 96, made strong magnets' net moments 14% too large on average, and gave moments to 13 of 22 that have no magnetic order. Its competing phases and elements may have used any of our builds. Put on one zero, their energies agreed within 0.13 meV per atom in nine of ten, but about one magnetic run in fifty ended in another state."}, "notes": ["The moments are spins alone, and a site's is that within a sphere whose radius is about 0.4 of its atom's shortest bond.", "A label such as Mo1 counts that element's sites, in the structure's order.", "r²SCAN puts the magnetic metals Cr, Fe and Co too low in energy beside many of their compounds, so one that has been made can seem unstable, most of all where that element is among its competing phases.", "Plain r²SCAN's moments in the antiferromagnetic metals that we tested were about right where the measured ones are large, but 1 to 2 μB too high where those are about 2 μB or less. Plain r²SCAN also gives moments, small or large, to many metals that have no magnetic order."], "caution": "Some of these results are doubtful; see the notes after them.", "structure": {"cell": {"a": 9.196, "c": 3.081}, "sites": [["Mo", "2a", 0, 0, 0], ["Mo", "8h", 0.3309, 0.3309, 0], ["Cr", "8i", 0.3375, 0, 0]], "relaxed_in": "r²SCAN", "starting_structure": "a calculated one from the Alexandria database"}, "values": {"magnetic_order": "antiferromagnetic", "kind_of_order_is_decided_in_this_method": true, "net_moment_μB_per_formula_unit": 0.0, "site_moments_μB": {"Mo1": [0.38, -0.38], "Mo2": [0.69, -0.69], "Cr": [2.2, -2.2]}, "list_of_orders": [{"order": "the ground state's order (spins opposed in all of the Cr–Cr pairs at 2.51 Å and none at 4.41 Å)", "energy_meV_per_magnetic_atom": -157}, {"order": "spins opposed in all of the Cr–Cr pairs at 2.51 Å and half at 4.41 Å (1.7 μB on Cr)", "energy_meV_per_magnetic_atom": -83}, {"order": "spins opposed in all of the Cr–Cr pairs at 2.51 Å and all at 4.41 Å (1.6 μB on Cr)", "energy_meV_per_magnetic_atom": -39}, {"order": "spins opposed in all of the Cr–Cr pairs at 2.51 Å and all at 4.41 Å (1.5 μB on Cr)", "energy_meV_per_magnetic_atom": -34}, {"order": "no moments", "energy_meV_per_magnetic_atom": 0}]}, "ground_state": {"method": "r²SCAN", "program": "dft", "energy_above_hull_meV_per_atom": 131}, "notes_on_the_results": {"notes": ["By their coarse meshes of k-points, the list's energies can be several meV off.", "Spins are opposed in all of the Cr–Cr pairs at 2.62 Å and in none at 2.99 Å. The spins form alternating (001) layers, 1.5 Å apart.", "This is the lowest state found from 20 collinear starts. The list's distances and energies, per Cr, are from rougher runs with fewer k-points, on the structure relaxed from parallel spins. With the two compared states relaxed and with the full k-points, this state lies 208 meV per Cr below the state without moments."]}}